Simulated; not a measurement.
{"formula": "BeCdSn2As4", "space_group": "I-42m", "property": "relaxed structure and formation energy", "method": {"name": "r²SCAN+rVV10", "program": "dft", "known_error": "On compounds with a large volume per atom in our tests, it missed measured formation enthalpies by 0.06 eV per atom and volumes by 1.7% on average. Its competing phases and elements may have used any of our builds. Put on one zero, their energies agreed within 0.13 meV per atom in nine of ten, but about one magnetic run in fifty ended in another state."}, "notes": ["A learned potential took the relaxation's first steps, and DFT finished it. No distortion of lower symmetry was looked for, except any that an order of spins or orbitals brings, so the crystal may be unstable against one.", "The values with spin–orbit coupling rest on a further run, with no atom moved. All the others leave it out.", "The hull is built from a list of measured and predicted phases of these elements, in the same method. Most of those were relaxed by a learned potential and then loosely by DFT, which in a few left the potential's cell as it was.", "Our list of phases has no other structure of this formula, so none was compared.", "With spin–orbit coupling a gap in r²SCAN+rVV10 is usually too narrow, so it needn't be nearer the real one than the gap without."], "caution": "Some of these results are doubtful; see the notes after them.", "structure": {"cell": {"a": 5.879, "c": 11.437}, "sites": [["Be", "2a", 0, 0, 0], ["Cd", "2b", 0, 0, 0.5], ["Sn", "4d", 0, 0.5, 0.25], ["As", "8i", 0.2242, 0.2242, 0.1113]], "relaxed_in": "r²SCAN+rVV10", "before_relaxation": {"source": "a calculated one from the Alexandria database", "space_group": "I-42m", "cell": {"a": 5.967, "c": 11.586}, "sites": [["Be", "2a", 0, 0, 0], ["Cd", "2b", 0, 0, 0.5], ["Sn", "4d", 0, 0.5, 0.25], ["As", "8i", 0.2233, 0.2233, 0.1104]]}}, "values": {"formation_energy_eV_per_atom": -0.208, "energy_above_hull_meV_per_atom": 10, "cohesive_energy_eV_per_atom": 3.26, "band_gap_eV": 0.33, "gap_is_direct": true, "least_direct_gap_eV": 0.33, "density_g_per_cm3": 5.53, "volume_Å3_per_atom": 24.7, "magnetic_order": "none", "formation_energy_with_spin_orbit_eV_per_atom": -0.206, "band_gap_with_spin_orbit_eV": 0.23, "least_direct_gap_with_spin_orbit_eV": 0.23, "dimensions_of_bonding": 3, "is_polar": false, "nearest_neighbours_Å": {"Be–As": 2.26, "Cd–As": 2.62, "Sn–As": 2.62}, "neighbours": {"Be": "4 As at 2.26 Å [BeAs₄ tetrahedron]", "Cd": "4 As at 2.62 Å [CdAs₄ tetrahedron, angles 104 to 122°]", "Sn": "4 As at 2.62 Å [SnAs₄ tetrahedron]", "As": "1 Be at 2.26 Å, 1 Cd at 2.62 Å and 2 Sn at 2.62 Å"}, "lowest_mixture_of_other_formulas": [{"formula": "BeSnAs2", "space_group": "I-42d", "share_of_atoms": 0.5, "formation_energy_eV_per_atom": -0.255, "structure_is_from": "the Materials Project"}, {"formula": "CdSnAs2", "space_group": "I-42d", "share_of_atoms": 0.5, "formation_energy_eV_per_atom": -0.181, "structure_is_from": "the Materials Project"}], "energy_above_that_mixture_meV_per_atom": 10}, "notes_on_the_results": {"notes": ["With a gap as narrow as this crystal's, r²SCAN+rVV10 can put the wrong valley lowest, as it does in Ge.", "Through its 4 As, Be shares corners with 4 Cd and 8 Sn. Through its 4 As, Cd shares corners with 4 Be and 8 Sn. Through its 4 As, Sn shares corners with 4 Be, 4 Cd and 4 Sn (Sn–As–Sn 105°).", "The formation energy is relative to hcp Be, hcp Cd, grey Sn and grey As.", "No moments survive from a start with parallel spins.", "The band gap is direct, at Γ. The conduction bands are as low at the zone-boundary point k = (0.5, 0.5, 0), to within 0.01 eV. Here k is in the reciprocal axes of the conventional cell.", "Spin–orbit coupling changes the gap by at most a third, and on average narrows the direct gaps by under a third of the least one, so the bands are taken not to be inverted by it.", "In r²SCAN+rVV10, a gap as narrow as this crystal's is often half the real one, or less."]}, "run_times": {"relaxation_and_ground_state": ["The learned potential PET-MAD, first guess at the structure, which DFT may not use (8 atoms): 10 s on 4 vCPUs (Intel Xeon).", "r²SCAN+rVV10 single point, 6 runs (8 atoms): from 5 s (75 k-points, spin-polarised, light settings) to 11 s (200 k-points) on 4 vCPUs, summing to 47 s.", "r²SCAN+rVV10 relaxation (8 atoms, 5×5×5 k-mesh, 5 steps): 12 s on 4 vCPUs (Intel Xeon 6975P-C).", "r²SCAN+rVV10 single point with band energies, 3 runs (8 atoms, 147 k-points): from 11 s (bands at 7 k-points) to 49 s (bands at 70 k-points) on 4 vCPUs, summing to 71 s.", "r²SCAN+rVV10+SOC single point with band energies, 2 runs (8 atoms, 75 k-points): 18 s (bands at 8 k-points) and 37 s (with a search for the band edges over many further k-points) on 4 vCPUs.", "Together these used 13 vCPU-minutes."]}}